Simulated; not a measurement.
{"formula": "Fe2Ge3O8", "space_group": "C2/m", "property": "phonon spectrum", "method": {"name": "harmonic phonons by finite displacements in r²SCAN+U", "program": "The DFT code for the forces and phonopy 4.13 for the interpolation, with our own scripts for the force constants and sums", "known_error": "In our tests of r²SCAN on magnetic insulators, mostly with a U, the highest optical frequency at Γ, without any longitudinal shift, was typically 1% from the measured one and at worst 35% (17 crystals), and the entropy, which lacks the spins' part, up to 22% too low (4)."}, "notes": ["The force constants are from frozen waves at 6 distinct wavevectors, on a superlattice that is at least 9 Å across.", "The LO–TO splitting is from Born charges and ε∞ found by perturbation theory with PBEsol+U, on the crystal as relaxed in PBEsol+U, with a U of 3.5 eV on Fe, so the longitudinal modes and the highest frequency are less sure than the rest.", "On a superlattice under 10 Å across the displacements may be off by 5% or more, since it has few of the long waves on which they rest.", "The sums over the modes are given whether or not the crystal survives to each temperature, and leave out anharmonicity, thermal expansion and the spins' part.", "An instability between the calculated wavevectors could be missed, as could a weak one to a uniform strain.", "The Debye temperature is that of a Debye spectrum with the same mean frequency, and can lie far from the usual one, which rests on the sound waves.", "The dispersion's lines are in the reciprocal axes of the conventional cell, and run from Γ up to the wave that doubles the primitive cell. A point with * is interpolated, which is least sure for the lowest branches, and can make a real mode imaginary. At ζ = 0 the longitudinal modes have their shift for that direction. On a superlattice under 10 Å across, a low mode with * can be off by half or more, as one was in our test of HfVGe.", "Wavevectors q are in the reciprocal axes of the conventional cell.", "The remaining notes are on the crystal's structure and ground state.", "In our tests on oxides, the gap in r²SCAN with a U missed measured ones by 0.5 eV on average, and was about as often too wide as too narrow.", "r²SCAN+U can choose the wrong magnetic order, or give one to a crystal that really has none."], "structure": {"cell": {"a": 10.103, "b": 5.729, "c": 4.903, "beta": 103.5}, "sites": [["Fe", "4i", 0.2861, 0, 0.8776], ["Ge", "2a", 0, 0, 0], ["Ge", "4h", 0, 0.2583, 0.5], ["O", "4i", 0.099, 0, 0.3753], ["O", "4i", 0.3962, 0, 0.593], ["O", "8j", 0.1102, 0.2247, 0.8705]], "relaxed_in": "r²SCAN+U (U = 2.5 eV on Fe)", "starting_structure": "a calculated one from the Alexandria database"}, "values": {"has_imaginary_modes": false, "highest_frequency_cm-1": 784, "optical_frequencies_at_gamma_cm-1": [157, 158, 170, 184, 204, 209, 218, 249, 253, 273, 298, 306, 350, 365, 388, 388, 394, 419, 425, 438, 441, 450, 486, 497, 534, 541, 552, 562, 594, 627, 627, 628, 634, 685, 692, 760], "frequencies_at_zone_boundary_cm-1": {"q = (1, 0, 0)": [51, 58, 145, 156, 156, 173, 173, 181, 198, 240, 242, 244, 267, 298, 308, 333, 373, 390, 394, 399, 430, 434, 434, 454, 472, 480, 482, 524, 553, 578, 590, 593, 597, 626, 643, 684, 689, 736, 768], "q = (1, 0, 1/2)": [97, 127, 142, 147, 161, 161, 176, 178, 194, 209, 224, 297, 304, 308, 310, 311, 357, 358, 360, 408, 422, 434, 440, 441, 481, 490, 528, 550, 559, 570, 588, 590, 610, 625, 649, 673, 680, 703, 784], "q = (1/2, 1/2, 0)": [100, 116, 117, 135, 152, 178, 197, 198, 209, 214, 248, 254, 278, 280, 311, 342, 349, 373, 400, 415, 417, 434, 440, 458, 482, 508, 517, 544, 558, 572, 586, 607, 612, 643, 649, 671, 688, 696, 762], "q = (1/2, 1/2, 1/2)": [104, 127, 131, 131, 174, 184, 189, 194, 211, 217, 255, 259, 275, 312, 330, 336, 341, 364, 367, 374, 405, 424, 462, 489, 500, 514, 523, 528, 533, 559, 594, 606, 609, 641, 644, 670, 689, 700, 768], "q = (0, 0, 1/2)": [111, 123, 125, 139, 157, 157, 169, 194, 208, 227, 247, 285, 287, 293, 313, 316, 352, 358, 369, 404, 425, 428, 429, 438, 490, 503, 533, 538, 564, 565, 582, 583, 608, 651, 653, 666, 693, 708, 764]}, "dispersion_cm-1": {"(ζ, 0, 0)": {"ζ = 0": [0, 0, 0, 157, 158, 170, 190, 204, 209, 218, 249, 273, 297, 298, 306, 351, 365, 388, 388, 395, 425, 430, 441, 447, 450, 486, 497, 534, 552, 562, 568, 603, 627, 628, 634, 678, 685, 729, 760], "ζ = 1/2*": [37, 39, 112, 153, 156, 167, 178, 183, 205, 237, 244, 271, 271, 301, 308, 342, 366, 386, 395, 400, 429, 429, 436, 453, 460, 486, 486, 527, 551, 571, 576, 598, 618, 627, 639, 683, 685, 732, 765], "ζ = 1": [51, 58, 145, 156, 156, 173, 173, 181, 198, 240, 242, 244, 267, 298, 308, 333, 373, 390, 394, 399, 430, 434, 434, 454, 472, 480, 482, 524, 553, 578, 590, 593, 597, 626, 643, 684, 689, 736, 768]}, "(0, ζ, 0)": {"ζ = 0": [0, 0, 0, 157, 158, 171, 184, 204, 209, 218, 253, 254, 273, 298, 306, 350, 368, 388, 388, 394, 419, 438, 441, 450, 483, 497, 534, 541, 552, 559, 594, 620, 627, 627, 628, 677, 685, 692, 760], "ζ = 1/2*": [80, 115, 119, 141, 148, 180, 196, 205, 208, 225, 237, 254, 276, 280, 313, 343, 349, 373, 400, 414, 417, 431, 447, 455, 483, 508, 521, 534, 567, 572, 593, 600, 608, 636, 658, 674, 689, 692, 762], "ζ = 1": [51, 58, 145, 156, 156, 173, 173, 181, 198, 240, 242, 244, 267, 298, 308, 333, 373, 390, 394, 399, 430, 434, 434, 454, 472, 480, 482, 524, 553, 578, 590, 593, 597, 626, 643, 684, 689, 736, 768]}, "(0, 0, ζ)": {"ζ = 0": [0, 0, 0, 157, 158, 170, 189, 207, 209, 218, 249, 256, 273, 298, 306, 365, 365, 388, 388, 408, 425, 426, 441, 450, 486, 490, 497, 534, 552, 562, 593, 619, 627, 628, 634, 675, 685, 712, 760], "ζ = 1/4*": [50, 69, 125, 156, 159, 176, 178, 186, 187, 237, 238, 256, 287, 305, 311, 345, 359, 375, 383, 409, 412, 428, 440, 442, 486, 495, 521, 534, 553, 567, 580, 608, 612, 647, 648, 666, 691, 709, 762], "ζ = 1/2": [111, 123, 125, 139, 157, 157, 169, 194, 208, 227, 247, 285, 287, 293, 313, 316, 352, 358, 369, 404, 425, 428, 429, 438, 490, 503, 533, 538, 564, 565, 582, 583, 608, 651, 653, 666, 693, 708, 764]}}, "density_of_states": {"bin_width_cm-1": 40, "percent_of_modes": [0, 1, 4, 7, 9, 6, 5, 6, 5, 7, 8, 4, 7, 6, 6, 6, 6, 5, 0, 3]}, "mean_frequency_cm-1": 402, "mean_frequency_by_element_cm-1": {"Fe": 203, "Ge": 284, "O": 495}, "debye_temperature_of_the_mean_frequency_K": 770, "widest_gap_cm-1": 13, "branch_groups": [{"branches": 38, "range_cm-1": [0, 747], "kinetic_energy_percent": {"O": 61, "Ge": 24, "Fe": 16}}, {"branches": 1, "range_cm-1": [760, 784], "kinetic_energy_percent": {"O": 97}}], "zero_point_energy_meV_per_atom": 74.7, "vibrational_free_energy_meV_per_atom": {"50 K": 75, "100 K": 74, "200 K": 67, "298 K": 54, "600 K": -21, "1000 K": -175}, "vibrational_entropy_J_per_K_mol_atoms": {"50 K": 0.7, "100 K": 3.2, "200 K": 9.8, "298 K": 16.1, "600 K": 30.6, "1000 K": 42.7}, "isochoric_heat_capacity_J_per_K_mol_atoms": {"50 K": 1.8, "100 K": 6.0, "200 K": 13.5, "298 K": 18.0, "600 K": 22.8, "1000 K": 24.1}, "isochoric_specific_heat_at_298_K_J_per_g_K": 0.512, "mean_on_site_force_constant_N_per_m": {"Fe": 161, "Ge": 443, "O": 254}, "rms_displacement_along_one_axis_at_298_K_Å": {"Fe": 0.075, "Ge": 0.061, "O": 0.071}, "rms_displacement_along_one_axis_at_0_K_Å": {"Fe": 0.042, "Ge": 0.033, "O": 0.051}, "rms_displacement_by_axis_at_298_K_Å": {"Fe": {"a": 0.069, "b": 0.071, "c": 0.081}, "Ge": {"a": 0.069, "b": 0.057, "c": 0.055}, "O": {"a": 0.075, "b": 0.068, "c": 0.069}}}, "ground_state": {"method": "r²SCAN+U", "program": "dft", "energy_above_hull_meV_per_atom": 36, "magnetic_order": "antiferromagnetic"}, "notes_on_the_results": {"notes": ["The optical frequencies at Γ are without the shift of the longitudinal modes, which takes none above the highest.", "The zone's boundary is listed only where a wave doubles the cell. The softest mode there has 51% of its kinetic energy on Ge, 26% on O and 24% on Fe, and moves the atoms mostly along c.", "The forces are those of its calculated antiferromagnetic order at 0 K."]}, "run_times": {"this_property": ["r²SCAN+U single point, 106 runs (spin-polarised): from 60 s (26 atoms, 96 k-points) to 3.4 min (52 atoms, 48 k-points) on 16 vCPUs (AMD EPYC), summing to 3.3 h.", "PBEsol+U single point, 2 runs (26 atoms, 32 k-points, spin-polarised): 16 to 20 s each on 4 vCPUs (AMD EPYC).", "PBEsol+U single point (26 atoms, 147 k-points, spin-polarised): 15 s on 16 vCPUs (AMD EPYC).", "PBEsol+U search for the lowest filling of the orbitals (26 atoms, 15 k-points, spin-polarised, light settings): 50 s on 4 vCPUs (AMD EPYC).", "PBEsol+U relaxation (26 atoms, 32 k-points, spin-polarised, 6 steps): 15 s on 16 vCPUs (AMD EPYC).", "PBEsol+U single point with band energies, 3 runs (26 atoms, 147 k-points, spin-polarised): from 21 s (bands at 15 k-points) to 35 s (bands at 87 k-points) on 16 vCPUs, summing to 85 s.", "PBEsol+U DFPT permittivity and Born charges with their ground state (26 atoms, 64 k-points, 128-point k-mesh for the field's response in a reduced basis, spin-polarised): 9.6 min on 16 vCPUs (AMD EPYC).", "phonopy, phonon spectrum and thermal properties from given force constants (13 atoms): 9 s on 4 vCPUs (AMD EPYC).", "phonopy, phonon density of states from given force constants (13 atoms): 5 s on 4 vCPUs (AMD EPYC).", "phonopy, phonon dispersion from given force constants (13 atoms): 2 s on 4 vCPUs (AMD EPYC).", "Together these used 55 vCPU-hours."]}}